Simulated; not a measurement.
{"formula": "RbLiZrF6", "space_group": "P-31c", "property": "refractive index and optical absorption", "method": {"name": "r²SCAN by independent particles, moved to HSE06's gap, without excitons, local fields, phonons or spin–orbit coupling", "program": "dft", "known_error": "In our tests on 54 crystals with direct gaps over 1.2 eV, it missed the refractive index measured below the gap by 3% on average, while Abbe numbers were about a quarter too high, and absorption near the edge was often only half the measured."}, "notes": ["The onsets rest on HSE06's gap, which is too narrow in such halides, and leave out excitons, which lower a real edge and so take back part of that error. In our tests on five, that gap lay from 1.5 eV under the measured edge of absorption to 0.3 above it.", "The remaining notes are on the crystal's structure and ground state.", "The gap of a halide in r²SCAN is typically 25 to 35% too narrow, by our tests."], "values": {"refractive_index_at_long_wavelengths": 1.41, "electronic_permittivity": 1.99, "refractive_index_at_589_nm": 1.42, "refractive_index_at_589_nm_by_polarisation": {"across c": 1.42, "along c": 1.41}, "birefringence_at_long_wavelengths": 0.006, "birefringence_at_589_nm": 0.006, "abbe_number": 86, "onset_of_direct_absorption_at_1_per_μm_eV": 9.39, "onset_above_band_gap_eV": 0.02, "onset_of_direct_absorption_at_10_per_μm_eV": 9.64, "direct_absorption_at_589_nm_per_μm": 0, "efficiency_of_an_ideal_solar_cell_0.5_μm_thick_by_direct_absorption_percent": 0.0}, "structure": {"cell": {"a": 5.413, "c": 12.156}, "sites": [["Rb", "2b", 0, 0, 0], ["Li", "2c", "1/3", "2/3", 0.25], ["Zr", "2d", "2/3", "1/3", 0.25], ["F", "12i", 0.0036, 0.3857, 0.6569]], "relaxed_in": "r²SCAN", "starting_structure": "a calculated one from the Alexandria database"}, "ground_state": {"method": "r²SCAN", "program": "dft", "energy_above_hull_meV_per_atom": 37, "magnetic_order": "none"}, "notes_on_the_results": {"notes": ["Every transition is moved up by 1.54 eV, which makes the least direct gap 9.39 eV, as in HSE06. That is also its band gap, to within 0.02 eV.", "The transition across r²SCAN's least direct gap, at M, is weak: its Kane energy 2|p|²/m is 0.06 eV, as a mean over polarisations (0.01 across c and 0.15 along c). That is summed over the 2 transitions within about 0.03 eV of the lowest. The first transition at that point whose mean Kane energy is 1 eV or more lies 0.53 eV higher.", "The polarisations' onsets lie close together: their spread, from where one reaches 1 per μm to where all do, is 0.04 eV.", "Up to 16 eV, the mean ε₂, smoothed by 0.1 eV, has peaks of 4.5 at 10.0 eV, 0.90 at 11.3 eV and 2.4 at 13.4 eV."]}, "run_times": {"this_property": ["HSE06 single point with band energies (18 atoms, 32 k-points, bands at 2 k-points): 32 s on 16 vCPUs (Intel Xeon).", "r²SCAN single point with independent-particle optics (18 atoms, 75 k-points, 152 bands, k·p interpolation between the k-points): 61 s on 4 vCPUs (Intel Xeon).", "r²SCAN single point with independent-particle optics (18 atoms, 75 k-points, 1 k-point for the optics, 60 empty bands): 20 s on 4 vCPUs (Intel Xeon).", "Together these used 14 vCPU-minutes."]}}